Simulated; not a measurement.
{"formula": "TlCdFeCl5", "space_group": "C2/c", "property": "refractive index and optical absorption", "method": {"name": "r²SCAN+U+rVV10 by independent particles, moved to HSE06's gap, without excitons, local fields, phonons or spin–orbit coupling", "program": "dft", "known_error": "We have no test on magnets, and in our tests on 54 other crystals with direct gaps over 1.2 eV, it missed the refractive index measured below the gap by 3% on average."}, "notes": ["In a magnet one shift for all transitions is crude, and those within an ion's own shell, which colour many such crystals, are missing. If p, d or f levels of Tl form a band edge, spin–orbit coupling mixes them, which can brighten a weak or forbidden transition, though not one that parity forbids, and can shrink the spread between polarisations.", "The onsets share the error of HSE06's gap. In our tests on 44 magnetic insulators of 3d metals, HSE06 missed the measured gap, mostly an edge of absorption, by 0.7 eV on average, and was usually too wide.", "The remaining notes are on the crystal's structure and ground state.", "In our tests on five chlorides and bromides, the gap in r²SCAN with a U was up to 1.5 eV too narrow.", "r²SCAN+U+rVV10 can choose the wrong magnetic order, or give one to a crystal that really has none."], "caution": "The crystal's structure or ground state is in some doubt; see the notes after the results.", "structure": {"cell": {"a": 8.58, "b": 11.717, "c": 9.231, "beta": 111}, "sites": [["Tl", "4e", 0, 0.3484, 0.25], ["Cd", "4a", 0, 0, 0], ["Fe", "4e", 0, 0.6815, 0.25], ["Cl", "4e", 0, 0.0841, 0.25], ["Cl", "8f", 0.1178, 0.205, 0.6105], ["Cl", "8f", 0.1832, 0.4266, 0.9513]], "relaxed_in": "r²SCAN+U+rVV10 (U = 2.5 eV on Fe)", "starting_structure": "a calculated one from the Alexandria database"}, "values": {"refractive_index_at_long_wavelengths": 1.86, "electronic_permittivity": 3.47, "refractive_index_at_589_nm": 1.91, "refractive_index_at_589_nm_by_polarisation": {"at 32° from a": 1.89, "at 53° from c": 1.91, "along b": 1.92}, "birefringence_at_long_wavelengths": 0.031, "birefringence_at_589_nm": 0.034, "abbe_number": 28, "onset_of_direct_absorption_at_1_per_μm_eV": 3.91, "onset_above_band_gap_eV": 0.26, "onset_of_direct_absorption_at_10_per_μm_eV": 5.34, "direct_absorption_at_589_nm_per_μm": 0, "efficiency_of_an_ideal_solar_cell_0.5_μm_thick_by_direct_absorption_percent": 0.2}, "ground_state": {"method": "r²SCAN+U+rVV10", "program": "dft", "energy_above_hull_meV_per_atom": 59, "magnetic_order": "antiferromagnetic", "kind_of_order_is_decided_in_this_method": false}, "notes_on_the_results": {"notes": ["Every transition is moved up by 0.69 eV, which makes the least direct gap 3.67 eV, as in HSE06. That is also its band gap, to within 0.02 eV.", "The transition across r²SCAN+U+rVV10's least direct gap is forbidden or nearly so: its Kane energy 2|p|²/m is under 0.01 eV. The first transition at that point whose mean Kane energy is 1 eV or more lies 1.97 eV higher.", "Some polarisation reaches 1 per μm at 3.73 eV, and at 4.53 eV all of them do, a spread of 0.80 eV. The first polarisation lies along b and the last nearly perpendicular to the ab plane, 90° apart. In between, the strongest absorption falls back to 0.01 per μm, at 3.85 eV.", "Up to 11 eV, the mean ε₂, smoothed by 0.1 eV, has peaks of 0.36 at 4.0 eV, 5.4 at 7.1 eV and 3.6 at 10.0 eV.", "The remaining notes are on the crystal's structure and ground state.", "The magnetic order is undecided, since the lowest states are too close to rank with confidence.", "The gap depends on the order: in r²SCAN+U+rVV10 and on the same k-points, another state, with a net moment of 4.0 μB per formula unit, has a gap that is 0.10 eV narrower."]}, "run_times": {"this_property": ["HSE06 single point with band energies (32 atoms, 8 k-points, bands at 5 k-points, spin-polarised): 2.1 min on 32 vCPUs (Intel Xeon).", "r²SCAN+U+rVV10 single point with independent-particle optics (32 atoms, 48 k-points, 24-point k-mesh for the optics, 342 bands, k·p interpolation between the k-points, spin-polarised): 5.6 min on 16 vCPUs (Intel Xeon).", "r²SCAN+U+rVV10 single point with independent-particle optics (32 atoms, 48 k-points, 1 k-point for the optics, 86 empty bands, spin-polarised): 10 min on 16 vCPUs (Intel Xeon).", "Together these used 5.3 vCPU-hours."]}}